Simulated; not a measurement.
{"formula": "K4ZrTe4", "space_group": "P4_2/nmc", "property": "refractive index and optical absorption", "method": {"name": "r²SCAN+rVV10 by independent particles, moved to HSE06's gap, without excitons, local fields, phonons or spin–orbit coupling", "program": "dft", "known_error": "In our tests on 54 crystals with direct gaps over 1.2 eV, it missed the refractive index measured below the gap by 3% on average, while Abbe numbers were about a quarter too high, and absorption near the edge was often only half the measured."}, "notes": ["If p, d or f levels of Te form a band edge, spin–orbit coupling mixes them, which can brighten a weak or forbidden transition, though not one that parity forbids.", "The onsets share the error of HSE06's gap. In our tests on 150 semiconductors to which it gave 1 to 4 eV, HSE06 missed the measured gap by 0.3 eV on average, and was up to about 1 eV too narrow in ionic ones.", "The remaining notes are on the crystal's structure and ground state.", "The gap in r²SCAN+rVV10 is typically 20 to 30% too narrow, by our tests."], "caution": "Some of these results are doubtful; see the notes after them.", "values": {"refractive_index_at_long_wavelengths": 2.13, "electronic_permittivity": 4.56, "refractive_index_at_589_nm": 2.32, "refractive_index_at_589_nm_by_polarisation": {"across c": 2.33, "along c": 2.31}, "birefringence_at_long_wavelengths": 0.013, "birefringence_at_589_nm": 0.019, "abbe_number": 6.8, "onset_of_direct_absorption_at_1_per_μm_eV": 3.11, "onset_above_band_gap_eV": 0.17, "onset_of_direct_absorption_at_10_per_μm_eV": 3.19, "direct_absorption_at_589_nm_per_μm": 0, "efficiency_of_an_ideal_solar_cell_0.5_μm_thick_by_direct_absorption_percent": 3.3}, "structure": {"origin_choice": 2, "cell": {"a": 9.932, "c": 7.55}, "sites": [["K", "8g", 0.25, 0.0253, 0.5837], ["Zr", "2a", 0.75, 0.25, 0.75], ["Te", "8g", 0.25, 0.5232, 0.0449]], "relaxed_in": "r²SCAN+rVV10", "starting_structure": "a calculated one from the Alexandria database"}, "ground_state": {"method": "r²SCAN+rVV10", "program": "dft", "energy_above_hull_meV_per_atom": 0, "magnetic_order": "none"}, "notes_on_the_results": {"notes": ["Every transition is moved up by 0.49 eV, which makes the least direct gap 2.93 eV, as in HSE06. That is also its band gap.", "The transition across r²SCAN+rVV10's least direct gap, at Γ, is forbidden or nearly so: its Kane energy 2|p|²/m is under 0.01 eV. The first transition at that point whose mean Kane energy is 1 eV or more lies 0.41 eV higher.", "The polarisations' onsets lie close together: their spread, from where one reaches 1 per μm to where all do, is 0.05 eV.", "Up to 10 eV, the mean ε₂, smoothed by 0.1 eV, has 5 peaks, of which the lowest in energy and the most prominent are 7.4 at 3.5 eV, 4.4 at 4.8 eV, 7.2 at 5.7 eV and 4.6 at 6.6 eV.", "Sunlight (AM1.5G) offers 2.2 mA/cm² above the band gap of 2.93 eV, of which a film 500 nm thick on a mirror, with no reflection at its front, absorbs 1.4. With only the radiative loss of a perfect absorber with that gap, a film's efficiency would be 3.3%.", "Spin–orbit coupling, which is left out, narrows the least direct gap by 0.08 eV, and may move the onsets by as much."]}, "run_times": {"this_property": ["HSE06 single point with band energies (18 atoms, 3×3×3 k-mesh, bands at 5 k-points): 25 s on 32 vCPUs (AMD EPYC).", "r²SCAN+rVV10 single point with independent-particle optics (18 atoms, 24 k-points, 12-point k-mesh for the optics, 245 bands, k·p interpolation between the k-points): 2.8 min on 4 vCPUs (Intel Xeon).", "r²SCAN+rVV10 single point with independent-particle optics (18 atoms, 24 k-points, 1 k-point for the optics, 50 empty bands): 85 s on 4 vCPUs (Intel Xeon).", "Together these used 30 vCPU-minutes."]}}